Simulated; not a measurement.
{"formula": "Pd8SnAs2", "space_group": "C2/m", "property": "electric field gradients and quadrupole couplings", "method": {"name": "r²SCAN", "program": "dft", "known_error": "In our tests on 74 crystals, 83 quadrupole couplings of various elements lay typically 10% from the measured ones, and within 25% four times in five, though small ones can be far off."}, "notes": ["The gradients are for atoms at rest. Vzz is the tensor's principal value of largest size. A coupling is the size of eQVzz/h, for the isotope's tabulated quadrupole moment Q (Stone, IAEA, INDC(NDS)-0833, 2021). A site's number counts its element's sites in the structure's order.", "Spin–orbit coupling is left out, which can move the gradients at and beside Sn. In our tests it moved some heavy elements' by next to nothing, and Bi's in Bi₂Se₃ by over half."], "caution": "Some of these results are doubtful; see the notes after them.", "values": {"sites": {"Pd1": {"Vzz_1e21_V_per_m2": null}, "Pd2": {"Vzz_1e21_V_per_m2": null}, "Pd3": {"Vzz_1e21_V_per_m2": null}, "Sn": {"Vzz_1e21_V_per_m2": 9.0, "asymmetry": 0.16}, "As": {"Vzz_1e21_V_per_m2": -4.46, "asymmetry": 0.53, "Vzz_axis": "at 29° to its shortest bond (to Pd)", "isotope": "75As", "quadrupole_coupling_size_MHz": 33.5, "highest_NQR_line_MHz": 17.5}}}, "structure": {"cell": {"a": 7.48, "b": 11.078, "c": 4.465, "beta": 106.53}, "sites": [["Pd", "4g", 0, 0.2399, 0], ["Pd", "4i", 0.3753, 0, 0.1705], ["Pd", "8j", 0.1946, 0.127, 0.5928], ["Sn", "2a", 0, 0, 0], ["As", "4h", 0, 0.3231, 0.5]], "relaxed_in": "r²SCAN", "starting_structure": "a calculated one from the Alexandria database"}, "ground_state": {"method": "r²SCAN", "program": "dft", "energy_above_hull_meV_per_atom": 40, "magnetic_order": "none"}, "notes_on_the_results": {"notes": ["In 10²¹ V/m², Vzz comes out as −4.06 (asymmetry 0.33) at Pd1, −5.84 (asymmetry 0.66) at Pd2 and +2.81 (asymmetry 0.32) at Pd3. That isn't given as a value, since it's what is left of large parts that cancel, on which our codes have disagreed.", "By Löwdin's projections, As's p orbital along the axis of Vzz holds 1.19 electrons, and the two across it 1.15 each on average. These counts move charge from anions to cations, so they compare only between sites with like neighbours, and to about 0.03 electron. In our tests an imbalance of under 0.2 electron followed the gradient poorly.", "At Sn, a coarser mesh of k-points may change the gradient by up to a quarter, or by 0.04 × 10²¹ V/m² where it is small.", "The remaining notes are on the crystal's structure and ground state.", "Another structure of this formula, one from Alexandria in space group P-1, lies 20 meV per atom below the crystal."]}, "run_times": {"this_property": ["r²SCAN single point with electric field gradients, 2 runs (11 atoms): 21 s (540 k-points) and 38 s (1,008 k-points) on 16 vCPUs (Intel Xeon).", "r²SCAN single point (11 atoms, 540 k-points): 25 s on 16 vCPUs (Intel Xeon).", "Together these used 22 vCPU-minutes."]}}